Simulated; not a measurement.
{"formula": "Rb2HgNp2Se6", "space_group": "C2/m", "property": "altermagnetism and spin splitting", "method": {"name": "r²SCAN+rVV10", "program": "dft", "known_error": "Its classing of a given order agreed with a second analysis for all 137 antiferromagnets in our tests, so it is as sure as the calculated order and structure."}, "notes": ["These values belong to the calculated collinear order, which may well not be the real one, and another order would have others.", "In the calculated order, spins are opposed in all of the Np–Np pairs at 4.13 Å and in none at 4.41 Å. The real crystal's pattern can be another.", "The values leave out spin–orbit coupling.", "The remaining notes are on the crystal's structure and ground state.", "A partly filled 5f shell has several states in r²SCAN, and a calculation can end in one that is up to 0.1 eV per atom above the lowest, with another gap and another ranking of the magnetic orders.", "The moments on neptunium are the spins alone, without the orbital moment, which opposes the spin and is usually as large or larger. The real moments on neptunium, and their order, may be quite different, or they may vanish.", "r²SCAN puts the filled 5f levels of neptunium too high and the empty ones too low, so the real gap may be much wider than r²SCAN's.", "The ground state leaves out spin–orbit coupling, which may narrow its gap.", "r²SCAN+rVV10 can choose the wrong magnetic order, or give one to a crystal that really has none."], "caution": "The crystal's structure or ground state is in some doubt; see the notes after the results.", "values": {"is_altermagnet": false, "largest_spin_moment_within_a_sphere_μB": 3.01}, "structure": {"cell": {"a": 7.048, "b": 13.136, "c": 8.291, "beta": 104.6}, "sites": [["Rb", "4g", 0, 0.1513, 0], ["Hg", "2c", 0, 0, 0.5], ["Np", "4h", 0, 0.3323, 0.5], ["Se", "4i", 0.2567, 0, 0.3268], ["Se", "8j", 0.2445, 0.1873, 0.7024]], "relaxed_in": "r²SCAN+rVV10", "starting_structure": "a calculated one from the Alexandria database"}, "ground_state": {"method": "r²SCAN+rVV10", "program": "dft", "energy_above_hull_meV_per_atom": 74, "magnetic_order": "antiferromagnetic"}, "notes_on_the_results": {"notes": ["It isn't an altermagnet, since a translation takes one spin's atoms to the other's, which makes the two spins' bands the same at every k-point. None of the orders that were searched is one.", "The remaining notes are on the crystal's structure and ground state.", "Against the structure on which the magnetic orders were first compared, the lowest one's relaxation strains the crystal by up to 2.2%."]}}